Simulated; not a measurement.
{"formula": "GaTaO4", "space_group": "Pnc2", "property": "Raman spectrum", "method": {"name": "harmonic modes at Γ, from force constants, Born charges and Raman tensors by perturbation theory in r²SCAN, with Placzek's formula for a powder's areas at 532 nm and 300 K, off resonance", "program": "The DFT code, with our own scripts for the modes, their symmetries and their areas", "known_error": "In our tests on 40 insulators, half of 110 measured Raman lines were met within 1.4%, and nine in ten within 7%; the line of largest area was the one that is measured strongest in 8 of 10 crystals (whose spectra we took from memory), and no efficiency was set against a measured one."}, "notes": ["Strongest means of largest area. Widths aren't calculated, and a narrow line may stand taller.", "Only a few kinds of bond are examined in naming a mode's motion, so it may also stretch others.", "Polar modes are given at their transverse frequencies, with only the Raman area that is scattered within about 15 cm⁻¹ of those. Their longitudinal and oblique waves scatter at other frequencies, and are left out of the lines, the total and the shares.", "Stability away from Γ wasn't calculated.", "The values leave out spin–orbit coupling.", "The remaining notes are on the crystal's structure and ground state.", "In a wide-gap oxide of Ti, V, Nb, Ta, Mo or W, the gap in r²SCAN is typically 0 to 15% below the measured edge of absorption, by our tests."], "caution": "Some of these results are doubtful; see the notes after them.", "structure": {"cell": {"a": 4.935, "b": 4.637, "c": 5.575}, "sites": [["Ga", "2a", 0, 0, 0], ["Ta", "2b", 0.5, 0, 0.3548], ["O", "4c", 0.1776, 0.2294, 0.2796], ["O", "4c", 0.3289, 0.7246, 0.5561]], "relaxed_in": "r²SCAN", "starting_structure": "a calculated one from the Materials Project"}, "values": {"lines_allowed_by_symmetry": 33, "strongest_line_cm-1": 744, "strongest_line_percent_of_area": 16, "strongest_line_efficiency_1e-9_per_cm_per_sr": 100, "total_efficiency_1e-9_per_cm_per_sr": 620, "lines": [{"frequency_cm-1": 116, "symmetry": "B1", "area_percent_of_strongest": 5, "kinetic_energy_and_motion": "Ta 50%, Ga 42%"}, {"frequency_cm-1": 132, "symmetry": "A1", "area_percent_of_strongest": 11, "kinetic_energy_and_motion": "Ga 57%, Ta 33%"}, {"frequency_cm-1": 146, "symmetry": "B2", "area_percent_of_strongest": 11, "kinetic_energy_and_motion": "Ta 84%"}, {"frequency_cm-1": 178, "symmetry": "B2", "area_percent_of_strongest": 7, "kinetic_energy_and_motion": "Ga 53%, Ta 40%"}, {"frequency_cm-1": 190, "symmetry": "A2", "area_percent_of_strongest": "<1", "kinetic_energy_and_motion": "Ta 66%, Ga 26%"}, {"frequency_cm-1": 193, "symmetry": "B1", "area_percent_of_strongest": 3, "kinetic_energy_and_motion": "O 67%, Ga 23%"}, {"frequency_cm-1": 217, "symmetry": "B2", "area_percent_of_strongest": 5, "kinetic_energy_and_motion": "O 79%, Ga 17%"}, {"frequency_cm-1": 231, "symmetry": "B1", "area_percent_of_strongest": 4, "kinetic_energy_and_motion": "O 82%, Ga 17%"}, {"frequency_cm-1": 238, "symmetry": "A2", "area_percent_of_strongest": 67, "kinetic_energy_and_motion": "Ga 67%, Ta 26%"}, {"frequency_cm-1": 247, "symmetry": "B2", "area_percent_of_strongest": 19, "kinetic_energy_and_motion": "Ga 90%"}, {"frequency_cm-1": 263, "symmetry": "B1", "area_percent_of_strongest": 17, "kinetic_energy_and_motion": "O 58%, Ta 35%"}, {"frequency_cm-1": 268, "symmetry": "A1", "area_percent_of_strongest": 17, "kinetic_energy_and_motion": "O 78%, Ga 19%; stretches Ga–O"}, {"frequency_cm-1": 325, "symmetry": "A1", "area_percent_of_strongest": 36, "kinetic_energy_and_motion": "O 96%"}, {"frequency_cm-1": 336, "symmetry": "B1", "area_percent_of_strongest": 7, "kinetic_energy_and_motion": "Ga 60%, O 21%, Ta 20%"}, {"frequency_cm-1": 342, "symmetry": "B2", "area_percent_of_strongest": 19, "kinetic_energy_and_motion": "O 99%"}, {"frequency_cm-1": 342, "symmetry": "A2", "area_percent_of_strongest": "<1", "kinetic_energy_and_motion": "O 95%"}, {"frequency_cm-1": 360, "symmetry": "B1", "area_percent_of_strongest": 9, "kinetic_energy_and_motion": "O 66%, Ga 23%; stretches Ga–O"}, {"frequency_cm-1": 417, "symmetry": "A1", "area_percent_of_strongest": 19, "kinetic_energy_and_motion": "O 99%; stretches Ga–O"}, {"frequency_cm-1": 426, "symmetry": "A2", "area_percent_of_strongest": 7, "kinetic_energy_and_motion": "O 98%"}, {"frequency_cm-1": 429, "symmetry": "B1", "area_percent_of_strongest": 22, "kinetic_energy_and_motion": "O 90%; stretches Ga–O and Ta–O"}, {"frequency_cm-1": 462, "symmetry": "A2", "area_percent_of_strongest": "<1", "kinetic_energy_and_motion": "O 97%; stretches Ga–O"}, {"frequency_cm-1": 467, "symmetry": "B2", "area_percent_of_strongest": 70, "kinetic_energy_and_motion": "O 97%; stretches Ta–O"}, {"frequency_cm-1": 471, "symmetry": "A1", "area_percent_of_strongest": 93, "kinetic_energy_and_motion": "O 99%; stretches Ta–O"}, {"frequency_cm-1": 491, "symmetry": "B2", "area_percent_of_strongest": 9, "kinetic_energy_and_motion": "O 93%; stretches Ga–O"}, {"frequency_cm-1": 514, "symmetry": "B2", "area_percent_of_strongest": 10, "kinetic_energy_and_motion": "O 98%; stretches Ga–O and Ta–O"}, {"frequency_cm-1": 548, "symmetry": "B1", "area_percent_of_strongest": 2, "kinetic_energy_and_motion": "O 93%; stretches Ta–O"}, {"frequency_cm-1": 584, "symmetry": "A2", "area_percent_of_strongest": 6, "kinetic_energy_and_motion": "O 99%; stretches Ga–O"}, {"frequency_cm-1": 632, "symmetry": "A1", "area_percent_of_strongest": 17, "kinetic_energy_and_motion": "O 98%; stretches Ta–O"}, {"frequency_cm-1": 653, "symmetry": "A2", "area_percent_of_strongest": 1, "kinetic_energy_and_motion": "O 97%; stretches Ta–O"}, {"frequency_cm-1": 681, "symmetry": "B2", "area_percent_of_strongest": 1, "kinetic_energy_and_motion": "O 98%; stretches Ta–O and Ga–O"}, {"frequency_cm-1": 726, "symmetry": "B1", "area_percent_of_strongest": 25, "kinetic_energy_and_motion": "O 95%; stretches Ta–O"}, {"frequency_cm-1": 744, "symmetry": "A1", "area_percent_of_strongest": 100, "kinetic_energy_and_motion": "O 100%; stretches Ta–O"}, {"frequency_cm-1": 869, "symmetry": "A2", "area_percent_of_strongest": "<1", "kinetic_energy_and_motion": "O 99%; stretches Ta–O"}], "optical_modes_by_where_symmetry_allows_them": {"Raman": "8A2", "Raman and infrared": "7A1 + 9B1 + 9B2"}, "mean_electronic_permittivity": 4.7}, "ground_state": {"method": "r²SCAN", "program": "dft", "energy_above_hull_meV_per_atom": 27, "magnetic_order": "none"}, "notes_on_the_results": {"notes": ["The line at 471 cm⁻¹ is 93% as strong as the strongest, so a small error could make them change places.", "In the vibration at 744 cm⁻¹, with the largest move of an atom taken as 0.1 Å, the first-order changes of length include −0.01 to +0.10 Å for Ta–O (1.90 to 2.14 Å long, and changing most at 1.96) and −0.07 to −0.02 Å for Ga–O (1.95 to 2.08 Å long, and changing most at 1.95).", "For the three strongest lines, the sites with at least 15% of the kinetic energy are: O1 (61%) and O2 (39%) in the A1 line at 744 cm⁻¹; O2 (67%) and O1 (32%) in the A1 line at 471 cm⁻¹; O1 (73%) and O2 (24%) in the B2 line at 467 cm⁻¹. An element's sites are numbered in the structure's order.", "The remaining notes are on the crystal's structure and ground state.", "The crystal lies 27 meV per atom above another structure of this formula, one built by analogy with a form of InTaO₄, in space group P2/c."]}, "run_times": {"this_property": ["r²SCAN DFPT Γ-point phonons, permittivity and Born charges with their ground state (12 atoms, 72 k-points, further k-points of its own for the field's response): 70 s on 4 vCPUs (Intel Xeon 6975P-C).", "r²SCAN DFPT Raman tensors and χ⁽²⁾ with their ground state (12 atoms, 48 k-points, 80-point k-mesh for the density and further k-points of its own for the field's response): 25 s on 16 vCPUs (AMD EPYC).", "Together these used 11 vCPU-minutes."]}}